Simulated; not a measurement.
{"formula": "Al2O3", "crystal": "Al2O3", "space_group": "R-3c", "property": "how much a point defect lowers the lattice thermal conductivity", "of": {"defect": "Pt on Al's site", "site": "12c (0, 0, 0.1482)", "charge": 1, "unpaired_electrons": 0, "guest's_distance_from_that_site_in_r²SCAN_Å": 0.07, "masses_amu": {"Pt": 195.1, "Al": 27.0}, "1e20_per_cm3_as_percent_of_the_atoms": 0.085}, "series": ["Defects on Al's site in Al2O3, at a charge of +1, as scatterers of heat", "Pt on Al's site in Al2O3, at each charge, as a scatterer of heat", "Pt on Al's site in different crystals, at a charge of +1, as a scatterer of heat"], "method": {"programs": "VASP 6.6.1 for the forces, phono3py 4.13 for three-phonon scattering and the Boltzmann equation, FourPhonon 1.3 for four-phonon scattering, and our own scripts for the sum over the three lowest branches, isotope scattering (by Tamura's formula), relaxations, force constants and T-matrix", "steps": ["The defect's spin and starting structure were taken from a separate search of ours in VASP, among several structures. By that search's energies in r²SCAN, set against HSE06's band edges, this is its stable charge for Fermi levels from 0.56 to 4.18 eV above the valence-band top, in a gap of 8.11 eV.", "It was relaxed in r²SCAN in supercells of 80 and 160 sites, and from r²SCAN's structure in HSE06 and in PBEsol in 80, each at that method's own lattice constants, in a uniform background charge. Its distances and stretching constants are given for the large supercell in r²SCAN, and for the small one in the other two.", "In each of those, force constants were calculated for the guest and its first neighbours, and for any far-moved or spin-bearing atoms and their neighbours, by moves of ±0.02 Å, with symmetry used for equivalent atoms. In r²SCAN's small supercell that was done for the nearest 11 atoms, out to about the second neighbours, and every method takes the outer ones' part from there. HSE06 and PBEsol take the change from the small supercell to the large one from r²SCAN. Further out, to about 8 Å, the change in the force constants comes from the defect's strain and the pure crystal's third-order constants.", "Each phonon's rate of scattering is the T-matrix's, which holds to all orders for one defect in an endless crystal (after Mingo and others, 2010). It's averaged over the defect's orientations, multiplied by the concentration, and added to the phonon's other rates. A rate that is given for a frequency is a weighted mean over the phonons within about 12% of it, each scaled to it as the fourth power (or within about 20% and as the square, for the pure crystal's). So near a sharp resonance it can be far from the rate at that very frequency. Mass and bonds interfere, so their separate parts don't add up to the whole. A resonance here is a frequency at which one scattering channel's phase shift rises through an odd multiple of π/2, where that channel scatters as strongly as it can. It may be sharp or very broad, and is counted only if the shift goes on by at least 0.1π before it falls back. The shifts are found with the crystal's spectrum smoothed over about 0.2% of its highest frequency, so a resonance that needs a sharper feature of that spectrum, such as a flat band's edge, isn't counted. In 200 tests on coarser grids of frequencies and wavevectors, 96% gave the same result within 3%. In the others the lowest resonance moved by up to 60%, or was found on only one grid.", "The pure crystal was relaxed in each method, at 0 K and with no thermal expansion. HSE06's was relaxed in r²SCAN with the hybrid's change in the forces and stress added, as found in a supercell of 80 atoms.", "Its harmonic force constants come from moving each atom by ±0.02 Å, in r²SCAN in a supercell of 160 atoms. HSE06's and PBEsol's are those, plus the method's own difference from r²SCAN in 80 atoms. Each supercell has one k-point, away from Γ, and a cutoff of 420 eV. The dipoles' long-range part has VASP's Born charges in PBEsol, and the electronic permittivity in r²SCAN from our DFT code. It's multiplied by 1.01 in HSE06 and 0.92 in PBEsol, as fitted to their distant force constants.", "Its third- and fourth-order constants were fitted to the forces in small, randomly shaken supercells, in r²SCAN and in PBEsol. HSE06 has no fit of its own. It takes r²SCAN's, with the third order multiplied by 0.99, the ratio of the two methods' cubic forces in one shaken supercell.", "The conductivity is the lattice's alone, with three-phonon, four-phonon and natural isotope scattering, and is a mean over directions unless one is named. Relaxation times were summed over a mesh of 2,535 wavevectors, except in the three lowest branches, which our own script summed over 6,000 distinct ones that crowd towards Γ. There the three- and four-phonon rates are interpolated, with the three-phonon ones near Γ calculated on meshes two and four times as fine. For longer waves than were calculated, both are taken to fall as the square of the frequency. What the full solution of the Boltzmann equation adds to the relaxation times' result was taken from a mesh of 441 wavevectors, and the tunnelling between branches was added."], "known_error": "This method missed our pass mark against measurements at 300 K. For 11 impurities that give few free carriers, r²SCAN's added thermal resistivity is typically off by a factor of 1.6, either way, where the mark was 1.5. The worst three are off by 2.5 to 3, and the conductivity itself typically by 22%. Of 21 pairs of their samples that differ clearly, 15 are in the right order. A twelfth impurity gave no result. No oxide is in that check. It's much worse for dopants that give free carriers. For five in Si, 3C-SiC and GaN, the measured added resistivity is typically four times r²SCAN's, and can be far more, probably because the carriers' own scattering is left out. So these values aren't those of a crystal with that many free carriers. The change in the force constants is cut off beyond the nearest atoms, in every method alike. Against r²SCAN's own forces for a frozen sound wave, on ten dopants, that put the bonds' part of the scattering off by about 10% in the middle of the acoustic band, and by a typical factor of 1.5 (2.7 at worst) at the lowest frequencies tested, either way. Against published calculations of 12 defects, r²SCAN's added resistivity is within 40% for nine. For three shallow dopants it's about two to four times smaller than theirs, which we haven't explained."}, "results": {"r²SCAN": {"mean_conductivity_at_300_K_without_free_carriers_W_per_m_K": {"pure": 38.8, "1e17 per cm³": 38.8, "1e18 per cm³": 38.5, "1e19 per cm³": 35.9, "1e20 per cm³": 25.5, "1e21 per cm³": 11.3}, "defects_per_cm3_that_lower_it_by": {"a tenth": 1.4e+19, "half": 2.5e+20}, "with_1e20_defects_per_cm3": {"fall_at_300_K_percent": 34, "added_thermal_resistivity_at_300_K_m_K_per_kW": 13, "conductivity_at_300_K_with_part_of_the_scattering_W_per_m_K": {"the change of mass alone": 27.5, "the change of the bonds alone": 35.7}, "other_conductivities_W_per_m_K": {"across c, at 300 K": {"pure": 38.9, "with_defects": 25.8}, "along c, at 300 K": {"pure": 38.7, "with_defects": 24.9}, "at 200 K": {"pure": 76.0, "with_defects": 38.8}, "at 400 K": {"pure": 26.5, "with_defects": 19.6}, "at 600 K": {"pure": 16.7, "with_defects": 13.8}, "with boundaries that limit free paths to 20 nm, at 300 K": {"pure": 13.3, "with_defects": 10.6}, "with boundaries that limit free paths to 100 nm, at 300 K": {"pure": 22.5, "with_defects": 15.4}, "with boundaries that limit free paths to 1000 nm, at 300 K": {"pure": 32.2, "with_defects": 20.3}}, "below_which_half_of_the_heat_is_carried_by_relaxation_times_at_300_K": {"frequency_THz": {"pure": 5.1}, "free_path_nm": {"pure": 53}}, "mean_scattering_rates_of_phonons_at_300_K_per_ns": {"2 THz": {"by_the_defects": 4.1, "by_their_mass_alone": 5.0, "by_their_bonds_alone": 0.29, "in_the_pure_crystal": 33}, "3 THz": {"by_the_defects": 34, "by_their_mass_alone": 91, "by_their_bonds_alone": 1.6, "in_the_pure_crystal": 75}, "4 THz": {"by_the_defects": 230, "by_their_mass_alone": 570, "by_their_bonds_alone": 5.0, "in_the_pure_crystal": 130}, "6 THz": {"by_the_defects": 210, "by_their_mass_alone": 82, "by_their_bonds_alone": 23, "in_the_pure_crystal": 260}, "8 THz": {"by_the_defects": 120, "by_their_mass_alone": 69, "by_their_bonds_alone": 41, "in_the_pure_crystal": 360}, "12 THz": {"by_the_defects": 120, "by_their_mass_alone": 43, "by_their_bonds_alone": 100, "in_the_pure_crystal": 350}}}, "lowest_resonance": {"frequency_THz": 4.8}, "the_guest's_neighbours": [{"to": "3 O", "distance_Å": 1.99, "stretching_constant_eV_per_Å2": 16.5}, {"to": "3 O", "distance_Å": 2.0, "stretching_constant_eV_per_Å2": 15.2}], "Al's_neighbours_in_the_pure_crystal": [{"to": "3 O", "distance_Å": 1.85, "stretching_constant_eV_per_Å2": 6.7}, {"to": "3 O", "distance_Å": 1.97, "stretching_constant_eV_per_Å2": 1.5}], "principal_stiffnesses_against_moving_that_atom_alone_eV_per_Å2": {"Pt": [49.3, 53.8, 53.8], "Al in the pure crystal": [20.3, 23.0, 23.0]}}, "HSE06": {"mean_conductivity_at_300_K_without_free_carriers_W_per_m_K": {"pure": 36.7, "1e17 per cm³": 36.6, "1e18 per cm³": 36.4, "1e19 per cm³": 34.1, "1e20 per cm³": 24.6, "1e21 per cm³": 11.1}, "defects_per_cm3_that_lower_it_by": {"a tenth": 1.6e+19, "half": 2.7e+20}, "with_1e20_defects_per_cm3": {"fall_at_300_K_percent": 33, "added_thermal_resistivity_at_300_K_m_K_per_kW": 13, "conductivity_at_300_K_with_part_of_the_scattering_W_per_m_K": {"the change of mass alone": 26.3, "the change of the bonds alone": 33.9}, "other_conductivities_W_per_m_K": {"across c, at 300 K": {"pure": 36.7, "with_defects": 24.8}, "along c, at 300 K": {"pure": 36.6, "with_defects": 24.0}, "at 200 K": {"pure": 71.3, "with_defects": 37.3}, "at 400 K": {"pure": 25.2, "with_defects": 18.8}, "at 600 K": {"pure": 15.9, "with_defects": 13.2}, "with boundaries that limit free paths to 20 nm, at 300 K": {"pure": 12.9, "with_defects": 10.4}, "with boundaries that limit free paths to 100 nm, at 300 K": {"pure": 21.5, "with_defects": 14.9}, "with boundaries that limit free paths to 1000 nm, at 300 K": {"pure": 30.5, "with_defects": 19.7}}, "below_which_half_of_the_heat_is_carried_by_relaxation_times_at_300_K": {"frequency_THz": {"pure": 5.1}, "free_path_nm": {"pure": 51}}, "mean_scattering_rates_of_phonons_at_300_K_per_ns": {"2 THz": {"by_the_defects": 4.1, "by_their_mass_alone": 5.3, "by_their_bonds_alone": 0.3, "in_the_pure_crystal": 35}, "3 THz": {"by_the_defects": 34, "by_their_mass_alone": 100, "by_their_bonds_alone": 1.6, "in_the_pure_crystal": 80}, "4 THz": {"by_the_defects": 210, "by_their_mass_alone": 540, "by_their_bonds_alone": 5.1, "in_the_pure_crystal": 140}, "6 THz": {"by_the_defects": 210, "by_their_mass_alone": 79, "by_their_bonds_alone": 23, "in_the_pure_crystal": 280}, "8 THz": {"by_the_defects": 120, "by_their_mass_alone": 68, "by_their_bonds_alone": 40, "in_the_pure_crystal": 380}, "12 THz": {"by_the_defects": 120, "by_their_mass_alone": 42, "by_their_bonds_alone": 100, "in_the_pure_crystal": 380}}}, "lowest_resonance": {"frequency_THz": 4.9}, "the_guest's_neighbours": [{"to": "6 O", "distance_Å": 1.98, "stretching_constant_eV_per_Å2": 16.6}], "Al's_neighbours_in_the_pure_crystal": [{"to": "3 O", "distance_Å": 1.85, "stretching_constant_eV_per_Å2": 6.4}, {"to": "3 O", "distance_Å": 1.97, "stretching_constant_eV_per_Å2": 1.4}], "principal_stiffnesses_against_moving_that_atom_alone_eV_per_Å2": {"Pt": [52.9, 56.9, 56.9], "Al in the pure crystal": [19.9, 22.7, 22.7]}}, "PBEsol": {"mean_conductivity_at_300_K_without_free_carriers_W_per_m_K": {"pure": 35.9, "1e17 per cm³": 35.9, "1e18 per cm³": 35.6, "1e19 per cm³": 33.4, "1e20 per cm³": 23.9, "1e21 per cm³": 10.7}, "defects_per_cm3_that_lower_it_by": {"a tenth": 1.5e+19, "half": 2.6e+20}, "with_1e20_defects_per_cm3": {"fall_at_300_K_percent": 33, "added_thermal_resistivity_at_300_K_m_K_per_kW": 14, "conductivity_at_300_K_with_part_of_the_scattering_W_per_m_K": {"the change of mass alone": 25.7, "the change of the bonds alone": 33.2}, "other_conductivities_W_per_m_K": {"across c, at 300 K": {"pure": 36.1, "with_defects": 24.3}, "along c, at 300 K": {"pure": 35.5, "with_defects": 23.1}, "at 200 K": {"pure": 69.5, "with_defects": 36.3}, "at 400 K": {"pure": 24.7, "with_defects": 18.4}, "at 600 K": {"pure": 15.6, "with_defects": 12.9}, "with boundaries that limit free paths to 20 nm, at 300 K": {"pure": 12.7, "with_defects": 10.2}, "with boundaries that limit free paths to 100 nm, at 300 K": {"pure": 21.2, "with_defects": 14.7}, "with boundaries that limit free paths to 1000 nm, at 300 K": {"pure": 29.9, "with_defects": 19.2}}, "below_which_half_of_the_heat_is_carried_by_relaxation_times_at_300_K": {"frequency_THz": {"pure": 5.0}, "free_path_nm": {"pure": 49}}, "mean_scattering_rates_of_phonons_at_300_K_per_ns": {"2 THz": {"by_the_defects": 4.7, "by_their_mass_alone": 6.0, "by_their_bonds_alone": 0.32, "in_the_pure_crystal": 36}, "3 THz": {"by_the_defects": 42, "by_their_mass_alone": 130, "by_their_bonds_alone": 1.7, "in_the_pure_crystal": 81}, "4 THz": {"by_the_defects": 260, "by_their_mass_alone": 470, "by_their_bonds_alone": 5.3, "in_the_pure_crystal": 140}, "6 THz": {"by_the_defects": 180, "by_their_mass_alone": 73, "by_their_bonds_alone": 25, "in_the_pure_crystal": 280}, "8 THz": {"by_the_defects": 110, "by_their_mass_alone": 66, "by_their_bonds_alone": 40, "in_the_pure_crystal": 360}, "12 THz": {"by_the_defects": 110, "by_their_mass_alone": 39, "by_their_bonds_alone": 96, "in_the_pure_crystal": 380}}}, "lowest_resonance": {"frequency_THz": 4.6}, "the_guest's_neighbours": [{"to": "3 O", "distance_Å": 1.99, "stretching_constant_eV_per_Å2": 16.3}, {"to": "3 O", "distance_Å": 2.0, "stretching_constant_eV_per_Å2": 15.1}], "Al's_neighbours_in_the_pure_crystal": [{"to": "3 O", "distance_Å": 1.86, "stretching_constant_eV_per_Å2": 6.4}, {"to": "3 O", "distance_Å": 1.97, "stretching_constant_eV_per_Å2": 1.6}], "principal_stiffnesses_against_moving_that_atom_alone_eV_per_Å2": {"Pt": [48.5, 52.7, 52.7], "Al in the pure crystal": [19.0, 21.7, 21.7]}}}, "agreement": "At 300 K, 1e20 of these defects per cm³ lower the mean conductivity by 34% in r²SCAN, 33% in HSE06 and 33% in PBEsol. So the methods agree closely on the added resistivity, whose largest value is 1.04 times the smallest. Beside that of the Al that it replaces, the guest's mean stiffness is 137% higher in r²SCAN, 155% higher in HSE06 and 147% higher in PBEsol. In every method the change of mass alone scatters more than that of the bonds. The lowest resonance is at 4.8 THz in r²SCAN, 4.9 THz in HSE06 and 4.6 THz in PBEsol.", "structure": {"host": {"cell_in_Å": {"r²SCAN": {"a": 4.754, "c": 12.98}, "HSE06": {"a": 4.751, "c": 12.973}, "PBEsol": {"a": 4.773, "c": 13.008}}, "sites_in_r²SCAN": [["Al", "12c", 0.0, 0.0, 0.1482], ["O", "18e", 0.3063, 0.0, 0.25]], "starting_structure": "a measured one from the Crystallography Open Database"}, "the_guest's_place_in_r²SCAN_as_fractions_of_the_cell": [0.0, 0.0, 0.154], "nearby_atoms_in_r²SCAN_in_Å_from_the_guest_with_x_along_a_and_y_in_the_plane_of_a_and_b": [["Pt", 0.0, 0.0, 0.0], ["O", 0.97, 1.47, -0.94], ["O", -1.75, 0.1, -0.94], ["O", 0.79, -1.57, -0.94], ["O", 1.52, 0.04, 1.31], ["O", -0.79, 1.3, 1.31], ["O", -0.73, -1.33, 1.31], ["Al", 0.0, 0.0, 2.69], ["Al", -2.45, 1.4, 0.39], ["Al", 0.01, -2.82, 0.39], ["Al", 2.44, 1.42, 0.39]]}, "notes": {"on all the methods": ["These values are for this defect alone, spread at random, with no clusters or precipitates. The higher concentrations may be far more than the crystal can dissolve.", "A charged defect comes with free carriers or with other defects that balance its charge, and their own scattering is left out, as is any heat that carriers conduct. For a shallow dopant, the free carriers can scatter more than the dopant does.", "The charge's pull on the ions is included only within the supercell. In 16 tests in r²SCAN, carrying it on to 11 Å by Coulomb's law typically raised the added resistivity by about 10% (from −4 to +21%), so it's probably a little low here, unless other charges screen that pull. The rates at the lowest frequencies typically rose by half, and at most nearly threefold, while some others fell. In 56 more tests it moved the lowest resonance by over 10% in about a tenth, and at most by a factor of two.", "Spin–orbit coupling is left out.", "In r²SCAN, the added resistivity at 1e20 per cm³ changes by 0.32% without the finest mesh of wavevectors, by relaxation times, and by 1.5% if the second neighbours' own force constants come from the strain alone.", "One of the pure crystal's shear moduli can be found from its long waves in two ways, which elasticity requires to agree. As speeds of sound, they differ by 7% in r²SCAN, probably from errors in the supercell's most distant force constants. ", "The pure crystal's own force constants and scattering rates were calculated once beforehand, in 304 core-hours, which the runs below leave out.", "VASP prints its BRMIX warning once in a charged cell's first, rough run, since that starts from neutral atoms' density. That one is harmless."]}, "run_times": ["r²SCAN relaxation in VASP, 2 runs (80 to 160 atoms): 308 to 649 s each on 16 vCPUs (AMD EPYC).", "r²SCAN force constants in VASP, 3 runs (80 to 160 atoms): 890 to 1,690 s each on 16 vCPUs (AMD EPYC, Intel Xeon).", "the change in the force constants, and the supercell's stability, 4 runs: 2 s each on 4 vCPUs (AMD EPYC, Intel Xeon).", "the T-matrix, and the Boltzmann equation in phono3py, 3 runs: 167 to 175 s each on 16 vCPUs (Intel Xeon).", "the scattering's phase shifts, for any resonances, 3 runs: 62 to 86 s each on 16 vCPUs (Intel Xeon).", "HSE06 relaxation in VASP (80 atoms): 1,143 s on 16 vCPUs (AMD EPYC).", "HSE06 force constants in VASP (80 atoms): 1,843 s on 16 vCPUs (Intel Xeon).", "PBEsol relaxation in VASP (80 atoms): 83 s on 16 vCPUs (Intel Xeon).", "PBEsol force constants in VASP (80 atoms): 502 s on 16 vCPUs (AMD EPYC)."]}